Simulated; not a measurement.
{"formula": "Sr2O(CN2)", "space_group": "R-3m", "property": "point defect", "of": {"defect": "Cl on O's site"}, "method": {"name": "HSE06 supercell at one k-point, with the atoms held where r²SCAN left them after a search in PBEsol, and corrected for its size", "program": "VASP 6.6.1, with our DFT code for the band gap and the permittivities, and pydefect 0.10.1 for the correction"}, "notes": ["Charges from +1 to −1 were calculated, in a supercell of 48 atoms whose images lie 9.9 Å apart. There, at one mean-value k-point, away from Γ, VASP relaxed ten defect structures with PBEsol, and then, with r²SCAN, the best at each charge that the defect held. A relaxation stops, often at its first step in the second functional, once it is predicted to gain under 4 meV more in the first or 8 meV in the second, and that gain is counted. One that runs out of steps may have up to 50 meV left. The size correction (after Kumagai and Oba) uses a static permittivity of 10.6 to 11.8 by axis.", "Only the nearest neighbours are listed, so longer bonds may be left out.", "The remaining notes are on the crystal's structure and ground state.", "The gap in r²SCAN is typically 20 to 30% too narrow, by our tests."], "caution": "Some of these results are doubtful; see the notes after them.", "structure": {"cell": {"a": 3.806, "c": 24.217}, "sites": [["Sr", "6c", 0, 0, 0.2268], ["C", "3a", 0, 0, 0], ["O", "3b", 0, 0, 0.5], ["N", "6c", 0, 0, 0.0507]], "relaxed_in": "r²SCAN", "starting_structure": "a calculated one, made by putting other elements into a structure from the Materials Project or the Crystallography Open Database and relaxing it with the learned potential PET-OMat"}, "values": {"host_band_gap_eV": 4.91, "stable_charges": [1, 0], "further_charges_may_be_stable": true, "transition_levels": [{"charges": "+1/0", "above_valence_band_eV": null, "below_conduction_band_eV": null}]}, "ground_state": {"method": "r²SCAN", "program": "our DFT code", "energy_above_hull_meV_per_atom": 27, "magnetic_order": "none"}, "notes_on_the_results": {"notes": ["VASP then ran HSE06 on two of the defect's structures and on the perfect cell, with the atoms held. Those are the states that were stable in r²SCAN or might become so, and the hybrid hasn't tested any other charge. The valence-band top is the perfect cell's highest level, moved by r²SCAN's step from its k-point to the true top, and the gap of 4.9 eV is HSE06's by our DFT code.", "As the Fermi level rises through the gap, the defect's charge goes from +1 to 0. (+1/0) isn't settled: at a charge of 0, the search for a trapped electron found only one that has at most a quarter of its orbital on any one atom, and whose depth this method can't give. Such a carrier can still be a small polaron that one atom shares with its neighbours. By r²SCAN or r²SCAN+rVV10, with the self-interaction taken out, most that we examined had over two thirds of their orbital on seven atoms. It isn't known whether the defect can turn negative.", "Counting from the valence-band top, the study from r²SCAN's energies, in the same gap, has (+1/0) not settled.", "At a charge of +1, it has 6 Sr at 2.90 Å and 4 N at 3.47 to 3.49 Å, where O had 6 Sr at 2.64 Å and 4 N at 3.57 Å.", "In HSE06 some of the charge is in a band at a charge of 0, so that state is left out.", "At a charge of −1 the extra electrons spread widely from each of the search's usual starting structures that settled in PBEsol, whose conduction band lies too low. So four distorted starting structures were relaxed again at a k-point where that band lies 0.13 eV higher. None gave a settled structure with those electrons localised in the gap. A DX centre isn't ruled out.", "These further numbers aren't settled. A state at a charge of 0 isn't counted, since some of the charge is in a band. If it is counted, then by HSE06's own states, at +1 and 0, (+1/0) lies 0.17 eV below the conduction-band bottom. The energy of an electron in a wide orbital depends on the cell. At its one k-point, the perfect crystal's lowest empty level lies 0.33 eV above the conduction-band bottom, and the electron gains up to 0.16 eV by exchange with itself.", "HSE06 often makes so wide a gap too narrow, by a few tenths of an eV or, in the widest, by over 2 eV, so levels may lie further from one edge or both than is given, and one just inside the true gap may be missed."], "on_the_method": {"known_error": "Twenty donors' levels were 0.13 eV from measured ones on average, but the eight deeper than 0.1 eV were 0.3 off and the worst 1.2."}}, "run_times": {"this_property": ["Our DFT code, r²SCAN single point (6 atoms, 100 k-points): 4 s on 4 vCPUs (AMD EPYC).", "Our DFT code, HSE06 single point with band energies (6 atoms, 50 k-points, bands at 2 k-points): 16 s on 16 vCPUs (AMD EPYC).", "Our DFT code, r²SCAN single point with band energies (6 atoms, 256 k-points, bands at 4 k-points): 6 s on 4 vCPUs (AMD EPYC).", "Our DFT code, r²SCAN DFPT Γ-point phonons, permittivity and Born charges with their ground state (6 atoms, 100 k-points, further k-points of its own for the field's response): 22 s on 4 vCPUs (AMD EPYC).", "pydefect, finite-size charge corrections, 13 runs: 2 to 3 s each on 4 vCPUs, summing to 29 s.", "Its runs, timed or not, include those on the perfect crystal, and the semilocal search for the defect's structures."]}}